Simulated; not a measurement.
{"formula": "V2WO8", "space_group": "Cm", "property": "point defect", "of": {"defect": "interstitial V"}, "method": {"name": "r²SCAN supercell at one k-point, searched from several starting structures in PBEsol, relaxed in VASP, given its energies by single points in our DFT code, corrected for its size, and set against HSE06's band edges", "program": "VASP 6.6.1 for the supercells' structures, with our DFT code for their energies, our DFT code for the band edges and the permittivity, and pydefect 0.10.1 for the correction", "known_error": "This sort of defect wasn't checked systematically, but donors' levels deeper than 0.1 eV were 0.4 eV from measured ones on average, and anion vacancies' 0.6 eV; formation energies were 0.5 eV off for Schottky and Frenkel pairs, nearly all in halides, and a like calculation of neutral oxygen vacancies was 0.8 eV off. All those tests but the oxygen vacancies' had VASP's energies for the supercells, and not our DFT code's. The cells weren't relaxed again in our DFT code, which would usually change the energies only slightly. A capture's relaxation and emission peak are more sensitive to that."}, "notes": ["Charges from +5 to +1 were calculated, in a supercell of 99 atoms whose images lie 11.0 Å apart. There, at one mean-value k-point, away from Γ, VASP relaxed 15 defect structures with PBEsol, and then, with r²SCAN, the best at each charge that the defect held. A relaxation stops, often at its first step in the second functional, once it is predicted to gain under 4 meV more in the first or 8 meV in the second, and that gain is counted. One that runs out of steps may have up to 50 meV left. The size correction (after Kumagai and Oba) uses a static permittivity of 6 to 127 by axis.", "Only its likeliest places were calculated, so a lower one may have been missed. Only the nearest neighbours are listed, so longer bonds may be left out. In such a compound of V and W, HSE06's gap may be too wide as well as too narrow, and the levels' depths err with it. The edges' error also passes into the formation energies of charged states, and of those with a shallow or localised carrier.", "The remaining notes are on the crystal's structure and ground state.", "The gap in r²SCAN is typically 20 to 30% too narrow, by our tests."], "caution": "Some of these results are doubtful; see the notes after them.", "values": {"host_band_gap_eV": 2.67, "stable_charges": [5, 4, 3], "further_charges_may_be_stable": true, "transition_levels": [{"charges": "+5/+4", "above_valence_band_eV": 2.2, "below_conduction_band_eV": 0.47, "kind": "electron localised at the defect"}, {"charges": "+4/+3", "above_valence_band_eV": null, "below_conduction_band_eV": null}], "formation_energy_with_fermi_level_at_valence_band_top_eV": {"+5": -9.89, "+4": -7.69, "+3": null}, "formation_energy_with_fermi_level_in_mid_gap_eV": -3.22, "growth_for_these_energies": {"favours_the_defect": "most", "chemical_potentials_from_elements_at_0_K_eV": {"V": -5.16}, "in_equilibrium_with": ["the phases into which the crystal would decompose, in its place", "solid V₂O₅ from our own calculations", "solid V₆O₁₃ from the Materials Project"]}, "opposite_growth": {"chemical_potentials_from_elements_at_0_K_eV": {"V": -5.92}, "in_equilibrium_with": ["the phases into which the crystal would decompose, in its place", "O₂ gas at 1000 K and 1 bar", "solid V₂O₅ from our own calculations"], "adds_to_formation_energy_eV": 0.76}, "unpaired_electrons": {"+5": 0, "+4": 1}, "capture_of_a_carrier": {"charge_before": 4, "captures": "hole", "zero_phonon_line_eV": 2.2, "relaxation_energy_eV": 0.95, "mean_phonon_energy_meV": 72, "huang_rhys_factor": 13.2, "classical_barrier_to_nonradiative_capture_eV": 0.41, "emission_peak_if_radiative_eV": 1.25, "emission_width_at_300_K_eV": 0.66}}, "structure": {"cell": {"a": 18.967, "b": 3.665, "c": 4.107, "beta": 90.12}, "sites": [["V", "2a", 0, 0, 0], ["V", "2a", 0.3792, 0, 0.2066], ["W", "2a", 0.1899, 0, 0.0252], ["O", "2a", 0.0007, 0, 0.6158], ["O", "2a", 0.0908, 0, 0.0978], ["O", "2a", 0.1898, 0, 0.6052], ["O", "2a", 0.2884, 0, 0.1023], ["O", "2a", 0.3777, 0, 0.5907], ["O", "2a", 0.4806, 0, 0.0955], ["O", "2a", 0.6894, 0, 0.1147], ["O", "2a", 0.8981, 0, 0.112]], "relaxed_in": "r²SCAN", "starting_structure": "a calculated one from the Alexandria database"}, "ground_state": {"method": "r²SCAN", "program": "our DFT code", "energy_above_hull_meV_per_atom": 25, "magnetic_order": "none"}, "notes_on_the_results": {"notes": ["Aligned by the mean electrostatic potential, HSE06's valence-band top lies 0.68 eV below r²SCAN's, and its conduction-band bottom 0.43 eV above r²SCAN's, whose gap is 1.55 eV with the supercell's settings. These values leave out spin–orbit coupling, which hardly changes the ground state's gap. Unless it is said below, a deep level stays put while those edges move, so its depth changes by that edge's shift.", "The formation energies and levels are from single points in our DFT code with r²SCAN, at the same k-point, on the structures that VASP relaxed: the perfect cell's and the defect's at a charge of +5, and also as the trapped electron distorts it. The elements' energies are our DFT code's too, as the chemical potentials are. The structures, the spins, the orbitals that decide which states count, the band masses and the relaxation that follows a capture are VASP's. So are r²SCAN's own gap and band edges above, and the energy by which the perfect crystal traps a carrier, which therefore compares only roughly with the energies here.", "At the level (+5/+4) the electron is localised on a single V (one with 6 O neighbours). Its energy is taken from the orbital that it fills, in the distorted cell with that orbital empty, since r²SCAN would spread it out, and moves with the conduction-band bottom from r²SCAN to HSE06. The level (+4/+3) isn't given: a further electron may well be held like the one before it, but this method can't show how deeply. It isn't known whether the defect can turn negative.", "At a charge of +5, it has 4 O at 1.64 to 1.95 Å, and one O atom has moved 1.3 Å towards it. At a charge of +4 the defect has the localised electron. 75% of its orbital is on one V. The V's 6 bonds to O, of 1.64 to 2.42 Å, change by between −0.11 and +0.21 Å.", "These energies put the crystal 25 meV per atom above its competing phases of other formulas, which is within the functional's error, so it is taken as level with them, which narrows the chemical potentials' range or fixes them. From its element at 0 K, whatever else that would form, it costs 5.16 eV less.", "At a charge of +4 the defect can capture a hole from the valence-band top, which frees 2.20 eV. The atoms then move, by 2.4 amu^½ Å in mass-weighted distance, and give 0.95 eV to phonons, so the emission peaks at 1.25 eV. Of that relaxation, 0.48 eV is the correction for the cell's size, mostly for the ions' polarisation beyond it. The motion and its forces are only those within the cell. By the forces that set off that motion, the phonons' mean energy is 72 meV, and so the Huang–Rhys factor is 13. That makes the band 0.62 eV wide at half its height in the cold, and 0.66 eV at 300 K. The two states' parabolas cross 0.41 eV up, which is the classical barrier to capture without light. Any error in HSE06's gap passes into these energies. Stiff modes rule the phonons' mean energy, so the Huang–Rhys factor is a lower bound. This isn't the light of a transition within V's own d or f shells, which wasn't calculated. The hole is taken from its band's edge, though by this method it first traps itself in this crystal, by 0.37 eV, which would lower the zero-phonon line by as much. In our tests in GaN, this method's emission peaks were 0.15 to 0.9 eV too low.", "Where V has a partly filled d or f shell, its levels are less sure, since r²SCAN misplaces such a shell. At a charge of +5 the correction for the cell's size is 0.4 eV. It takes the charge as a point, and hasn't been tested here at so high a charge, so what rests on that state is less sure than usual.", "Whether a charge more negative than +3 is stable isn't known, since that turns on an energy that this method can't give.", "These numbers aren't settled, and are only for information. With the Fermi level at the valence-band top, the formation energy came out at −5.24 eV or less at a charge of +3, −2.71 eV or less at +2, −0.10 eV or less at +1 and 2.55 eV or less at 0. A bound isn't a run's energy, but that of the next charge with a weakly bound carrier added.", "O₂ is taken as no richer than at 1000 K and 1 bar, and all else is at 0 K. With the Fermi level less than 1.98 eV above the valence-band top its energy is below zero, so it would form until it had pushed the Fermi level back."]}, "run_times": {"this_property": ["Our DFT code, r²SCAN single point (11 atoms, 60 k-points): 7 s on 4 vCPUs (AMD EPYC).", "Our DFT code, HSE06 single point with band energies (11 atoms, 64 k-points, bands at 5 k-points): 89 s on 16 vCPUs (AMD EPYC).", "Our DFT code, r²SCAN single point with band energies (11 atoms, 189 k-points, bands at 4 k-points): 16 s on 4 vCPUs (AMD EPYC).", "Our DFT code, r²SCAN DFPT Γ-point phonons, permittivity and Born charges with their ground state (11 atoms, 100 k-points, further k-points of its own for the field's response): 35 s on 16 vCPUs (AMD EPYC).", "Our DFT code, r²SCAN DFPT Γ-point phonons with their ground state (11 atoms, 432 k-points): 59 s on 16 vCPUs (AMD EPYC).", "pydefect, finite-size charge corrections, 25 runs: 2 to 13 s each on 4 vCPUs, summing to 1.9 min.", "Our DFT code, r²SCAN single point, 3 runs (1 k-point): from 74 s (99 atoms) to 1.8 min (100 atoms, charged cell) on 4 vCPUs (Intel Xeon), summing to 4.5 min.", "Our DFT code, r²SCAN single point with band energies (11 atoms, 189 k-points, bands at 19 k-points): 20 s on 4 vCPUs (Intel Xeon).", "Its runs, timed or not, include those on the perfect crystal, and any on an element, but not those behind its hull of competing phases."]}}